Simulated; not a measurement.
{"formula": "LuYV2O8", "space_group": "I-4m2", "property": "relaxed structure and formation energy", "method": {"name": "r²SCAN", "program": "dft", "known_error": "On oxides and halides in our tests, it missed measured formation enthalpies by 0.07 eV per atom and volumes by 1% on average. Its competing phases and elements may have used any of our builds. Put on one zero, their energies agreed within 0.13 meV per atom in nine of ten, but about one magnetic run in fifty ended in another state."}, "notes": ["A learned potential took the relaxation's first steps, and DFT finished it. No distortion of lower symmetry was looked for, except any that an order of spins or orbitals brings, so the crystal may be unstable against one.", "The hull is built from a list of measured and predicted phases of these elements, in the same method. Most of those were relaxed by a learned potential and then loosely by DFT, which in a few left the potential's cell as it was.", "In our tests the cohesive energies of 22 transition metals missed by 0.4 eV per atom on average, and a compound carries its elements' errors in proportion.", "A label such as V1 counts that element's sites, in the structure's order.", "The formation energy is relative to hcp Lu (ferromagnetic in r²SCAN, unlike the real metal; the moments lower that metal by about 25 meV per Lu atom), hcp Y (ferromagnetic in r²SCAN, unlike the real metal; the moments lower that metal by about 40 meV per Y atom), bcc V and O₂ molecules.", "Our list of phases has no other structure of this formula, so none was compared.", "In our tests on thirteen oxides of pentavalent V, the gap in r²SCAN was from 13% narrower than the measured one to 30% wider, and more often wider."], "values": {"formation_energy_eV_per_atom": -3.269, "energy_above_hull_meV_per_atom": 2, "cohesive_energy_eV_per_atom": 6.65, "band_gap_eV": 3.33, "gap_is_direct": true, "least_direct_gap_eV": 3.33, "density_g_per_cm3": 5.25, "volume_Å3_per_atom": 13.02, "magnetic_order": "none", "dimensions_of_bonding": 3, "is_polar": false, "nearest_neighbours_Å": {"V–O": 1.7, "Lu–O": 2.27, "Y–O": 2.28}, "neighbours": {"Lu": "8 O (4 at 2.27 and 4 at 2.41 Å) [distorted LuO₈ triangular dodecahedron]", "Y": "8 O (4 at 2.28 and 4 at 2.44 Å)", "V1": "4 O at 1.70 Å [VO₄ tetrahedron, angles 99 to 115°]", "V2": "4 O at 1.71 Å [VO₄ tetrahedron, angles 102 to 114°]", "O1": "1 V at 1.70 Å, 1 Y at 2.28 Å and 1 Lu at 2.41 Å", "O2": "1 V at 1.71 Å, 1 Lu at 2.27 Å and 1 Y at 2.44 Å"}, "shortest_distances_of_other_pairs_Å": {"Lu–V": 3.12, "Y–V": 3.12, "Lu–Y": 3.87, "V–V": 3.87}, "lowest_mixture_of_other_formulas": [{"formula": "LuVO4", "space_group": "I4_1/amd", "share_of_atoms": 0.5, "formation_energy_eV_per_atom": -3.248, "structure_is_from": "the Materials Project"}, {"formula": "YVO4", "space_group": "I4_1/amd", "share_of_atoms": 0.5, "formation_energy_eV_per_atom": -3.294, "structure_is_from": "the Materials Project"}], "energy_above_that_mixture_meV_per_atom": 2}, "structure": {"cell": {"a": 7.072, "c": 6.25}, "sites": [["Lu", "2a", 0, 0, 0], ["Y", "2c", 0, 0.5, 0.25], ["V", "2b", 0, 0, 0.5], ["V", "2d", 0, 0.5, 0.75], ["O", "8i", 0.1839, 0, 0.6763], ["O", "8i", 0.313, 0, 0.0772]], "relaxed_in": "r²SCAN", "before_relaxation": {"source": "a guess, made by putting other elements into another crystal's structure, and relaxing or resizing it with learned potentials", "space_group": "I-4m2", "cell": {"a": 7.073, "c": 6.226}, "sites": [["Lu", "2a", 0, 0, 0], ["Y", "2c", 0, 0.5, 0.25], ["V", "2b", 0, 0, 0.5], ["V", "2d", 0, 0.5, 0.75], ["O", "8i", 0.184, 0, 0.6787], ["O", "8i", 0.3115, 0, 0.0763]]}}, "notes_on_the_results": {"notes": ["Through its 8 O, Lu shares edges with 4 Y and 2 V, and corners with 4 V. Through its 8 O, Y shares edges with 4 Lu and 2 V, and corners with 4 V. Through its 4 O, V1 shares edges with 2 Lu, and corners with 4 Y. Through its 4 O, V2 shares edges with 2 Y, and corners with 4 Lu.", "The relaxed crystal is itself among the listed phases, one built by analogy with a form of GdYV₂O₈.", "No moments survive from a start with parallel spins.", "The band gap is direct, at Γ."]}, "run_times": {"relaxation_and_ground_state": ["The learned potential PET-OMat, first guess at the structure, which DFT may not use (12 atoms): 13 s on 4 vCPUs (AMD EPYC).", "r²SCAN single point, 2 runs (12 atoms): 8 s (4×4×4 k-mesh, spin-polarised) and 25 s (256 k-points) on 4 vCPUs.", "r²SCAN relaxation (12 atoms, 4×4×4 k-mesh, 7 steps): 25 s on 4 vCPUs (Intel Xeon).", "r²SCAN single point with band energies, 2 runs (12 atoms, 4×4×4 k-mesh): 15 s (bands at 60 k-points) and 15 s (bands at 4 k-points) on 4 vCPUs (Intel Xeon).", "Together these used 6.7 vCPU-minutes."]}}